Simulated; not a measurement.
{"formula": "Cs2MoBr4Cl2", "space_group": "C2/m", "property": "effective masses", "method": {"name": "r²SCAN+U+rVV10 without spin–orbit coupling or phonons, as the bare bands' conductivity masses, averaged over each edge's carriers at 300 K", "program": "The DFT code and BoltzTraP2 26.3.1"}, "notes": ["A carrier's mass is the harmonic mean over directions.", "The distance to the next band is the least at one k-point, among the states within 0.1 eV of the edge.", "The masses are averaged over magnetic domains.", "The moments are held in their order, which a real crystal may have lost at 300 K. Another order, even of nearly the same energy, can halve or double a heavy mass.", "These masses can depend strongly on the U, and with the same U two codes differed by a quarter in one of our tests. Real carriers in such a crystal may hop as small polarons, which are left out.", "The remaining notes are on the crystal's structure and ground state.", "r²SCAN+U+rVV10 can choose the wrong magnetic order, or give one to a crystal that really has none."], "caution": "Some of these results are doubtful; see the notes after them.", "structure": {"cell": {"a": 12.675, "b": 7.463, "c": 6.116, "beta": 89.28}, "sites": [["Cs", "4i", 0.3335, 0, 0.2588], ["Mo", "2a", 0, 0, 0], ["Br", "8j", 0.0846, 0.2447, 0.2359], ["Cl", "4i", 0.1532, 0, 0.7709]], "relaxed_in": "r²SCAN+U+rVV10 (U = 2.7 eV on Mo)", "starting_structure": "a calculated one from the Alexandria database"}, "values": {"electron_mass_mₑ": 3.9, "electron_masses_by_direction_mₑ": {"along c": 1.7, "normal to the bc plane": 7.0, "along b": 20}, "electron_density_of_states_mass_mₑ": 3.8, "effective_density_of_conduction_states_at_300_K_per_cm3": 1.9e+20, "distance_to_the_next_conduction_band_of_its_spin_eV": 1.36, "hole_mass_mₑ": 3.7, "hole_masses_by_direction_mₑ": {"normal to the ab plane": 1.8, "along a": 5.8, "along b": 16}, "hole_density_of_states_mass_mₑ": 3.7, "effective_density_of_valence_states_at_300_K_per_cm3": 1.8e+20, "distance_to_the_next_valence_band_of_its_spin_eV": 0.1}, "ground_state": {"method": "r²SCAN+U+rVV10", "program": "dft", "energy_above_hull_meV_per_atom": 25, "magnetic_order": "antiferromagnetic"}, "notes_on_the_results": {"notes": ["The magnetic cell is twice as large as the crystal's primitive cell. That folds the bands, so the next band can be the same one, brought from another wavevector.", "The remaining notes are on the crystal's structure and ground state.", "The gap in r²SCAN+U+rVV10 may be too narrow, but a U on Mo or W can also open a gap in a crystal that is really a metal."], "on_the_method": {"known_error": "We have no test on magnets or on bands as narrow as its electrons' and holes', whose masses depend strongly on the functional and the U, and whose real carriers often hop as small polarons."}}, "run_times": {"this_property": ["r²SCAN+U+rVV10 single point with band energies, 5 runs (18 atoms, 108 k-points, spin-polarised): from 34 s (bands at 27 k-points) to 86 s (bands at 293 k-points) on 16 vCPUs, summing to 4.7 min.", "BoltzTraP2, band interpolation and Boltzmann transport (18 atoms, 10 bands, 330 irreducible k-points): 4 s on 4 vCPUs (AMD EPYC).", "Together these used 75 vCPU-minutes."]}}